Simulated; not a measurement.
{"formula": "NbFe2B2", "space_group": "I4/mmm", "property": "magnetic moments under pressure", "method": {"name": "r²SCAN, from cells of slightly less and more volume with the shape and atoms relaxed, at 0 K", "program": "dft", "known_error": "In our tests of r²SCAN on three strongly magnetic metals, the net moment's fall with pressure was within 12% of the measured one in two of them, but three times too small in YFe₂, and in 29 crystals whose d ln m/d ln V was 1 or more, another meta-GGA found no magnetic order in half, and typically differed by a factor of two in the rest."}, "notes": ["The remaining notes are on the crystal's structure and ground state.", "r²SCAN puts the magnetic metals Cr, Fe and Co too low in energy beside many of their compounds, so one that has been made can seem unstable, most of all where that element is among its competing phases.", "r²SCAN can give a metal moments that are too large, or that the real one lacks, and can choose the wrong order."], "structure": {"cell": {"a": 3.304, "c": 9.209}, "sites": [["Nb", "2a", 0, 0, 0], ["Fe", "4d", 0, 0.5, 0.25], ["B", "4e", 0, 0, 0.4051]], "relaxed_in": "r²SCAN", "starting_structure": "a calculated one from the Open Quantum Materials Database"}, "values": {"log_moment_slope_with_log_volume": 1.56, "hydrostatic_bulk_modulus_GPa": 240}, "ground_state": {"method": "r²SCAN", "program": "dft", "energy_above_hull_meV_per_atom": 45, "magnetic_order": "antiferromagnetic"}, "notes_on_the_results": {"notes": ["With 2% less and more volume (steps of 0.02 in ln V), and the shape and atoms relaxed, in the same magnetic order, the pressure changes by +5.08 and −4.52 GPa, which is a bulk modulus of 240 GPa. Each 1% of volume changes a by 0.32% and c by 0.36%.", "The integral of the spin density's size, which is 0.97 μB per atom, changes by −2.90% when squeezed and by +3.34% when stretched, so d ln m/d ln V is 1.56."]}, "run_times": {"this_property": ["r²SCAN relaxation in a fixed cell, 5 runs (20 atoms, 484 k-points, spin-polarised): from 31 s to 87 s (both of those: 3 steps) on 16 vCPUs, summing to 4.6 min."]}}